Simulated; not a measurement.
{"formula": "SrPdAuAl2", "space_group": "P4/nmm", "property": "Bader charges", "method": {"name": "r²SCAN, with Bader's analysis of the density", "program": "our DFT code", "known_error": "In our tests on over 100 crystals, our DFT code's and VASP's mean charges of an element differed by 0.01 e in the median, and by about 0.3 e at most, in perchlorates, where our DFT code's match a calculation with all the electrons."}, "notes": ["Sites are numbered by element in the order of the structure's list, and are given only where an element's atoms differ by 0.05 e or more.", "A Bader charge is not an oxidation state: in a salt it's usually smaller, and in an alloy it also counts how the atoms share the space.", "Our own script averages the atoms' charges, and gives any maximum of the density on a bond between two like atoms of a non-metal or metalloid to those atoms.", "Electrons between the atoms, as in an electride, count as an atom's unless the density has a maximum there.", "The values leave out spin–orbit coupling."], "structure": {"origin_choice": 2, "cell": {"a": 4.478, "c": 10.274}, "sites": [["Sr", "2c", 0.25, 0.25, 0.2429], ["Pd", "2a", 0.75, 0.25, 0], ["Au", "2c", 0.25, 0.25, 0.6344], ["Al", "2b", 0.75, 0.25, 0.5], ["Al", "2c", 0.25, 0.25, 0.8887]], "relaxed_in": "r²SCAN", "starting_structure": "a calculated one from the Open Quantum Materials Database"}, "values": {"mean_charges_e": {"Sr": 1.41, "Pd": -1.71, "Au": -2.74, "Al": 1.52}, "charges_of_unlike_sites_e": {"Al1": 1.49, "Al2": 1.54}, "mean_basin_volumes_Å3": {"Sr": 18.4, "Pd": 27.2, "Au": 37.2, "Al": 10.1}}, "ground_state": {"method": "r²SCAN", "program": "our DFT code", "energy_above_hull_meV_per_atom": 24, "magnetic_order": "none"}, "run_times": {"this_property": ["Our DFT code, r²SCAN single point with Bader charges (10 atoms, 432 k-points): 23 s on 4 vCPUs (AMD EPYC)."]}}